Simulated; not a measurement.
{"formula": "Sr2YFeO5", "space_group": "Cmc2_1", "property": "band gap and magnetic moments under pressure", "method": {"name": "r²SCAN+U (U = 2.5 eV on Fe), from cells of slightly less and more volume with the shape and atoms relaxed, at 0 K", "program": "dft", "known_error": "In our tests of r²SCAN on nine mostly stiff crystals without moments, the gap's dE/d ln V was on average 1.0 eV from the measured one and its dE/dP 7 meV per GPa, though a soft crystal's error per GPa can be many times that, and those tests say nothing of a magnet's slopes."}, "notes": ["The remaining notes are on the crystal's structure and ground state.", "In our tests on oxides, the gap in r²SCAN with a U missed measured ones by 0.5 eV on average, and was about as often too wide as too narrow.", "r²SCAN+U can choose the wrong magnetic order, or give one to a crystal that really has none."], "values": {"gap_slope_with_pressure_meV_per_GPa": -16.1, "gap_slope_with_log_volume_eV": 1.5, "least_direct_gap_slope_with_log_volume_eV": 1.5, "log_moment_slope_with_log_volume": 0.04, "hydrostatic_bulk_modulus_GPa": 92.8}, "structure": {"cell": {"a": 3.4, "b": 14.204, "c": 10.716}, "sites": [["Sr", "4a", 0, 0.1167, 0], ["Sr", "4a", 0, 0.1332, 0.4207], ["Y", "4a", 0, 0.2146, 0.7026], ["Fe", "4a", 0, 0.4947, 0.2358], ["O", "4a", 0, 0.0491, 0.6752], ["O", "4a", 0, 0.2881, 0.0621], ["O", "4a", 0, 0.3, 0.3394], ["O", "4a", 0, 0.3741, 0.6964], ["O", "4a", 0, 0.4979, 0.9098]], "relaxed_in": "r²SCAN+U (U = 2.5 eV on Fe)", "starting_structure": "a calculated one from the Alexandria database"}, "ground_state": {"method": "r²SCAN+U", "program": "dft", "energy_above_hull_meV_per_atom": 47, "band_gap_eV": 3.15, "magnetic_order": "antiferromagnetic"}, "notes_on_the_results": {"notes": ["With 2% less and more volume (steps of 0.02 in ln V), and the shape and atoms relaxed, in the same magnetic order, the pressure changes by +1.97 and −1.74 GPa, which is a bulk modulus of 92.8 GPa. Each 1% of volume changes a by 0.18%, b by 0.24% and c by 0.58%.", "The r²SCAN+U gap changes by −30 meV when squeezed and by +30 meV when stretched, so dE/d ln V is 1.50 eV and dE/dP is −16.1 meV per GPa.", "The gap stays direct, so the least direct gap has nearly the same slope.", "The integral of the spin density's size, which is 0.53 μB per atom, changes by −0.08% when squeezed and by +0.08% when stretched, so d ln m/d ln V is 0.04."]}, "run_times": {"this_property": ["r²SCAN+U relaxation in a fixed cell, 7 runs (36 atoms, 90 k-points, spin-polarised): from 97 s (3 steps) to 3.0 min (4 steps) on 16 vCPUs, summing to 15 min.", "r²SCAN+U single point with band energies, 3 runs (36 atoms, 90 k-points, bands at 28 k-points, spin-polarised): 70 to 77 s each on 16 vCPUs (AMD EPYC), summing to 3.7 min.", "Together these used 5.0 vCPU-hours."]}}